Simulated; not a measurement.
{"formula": "BaNiPu2N4", "space_group": "Cmcm", "property": "magnetic ground state among collinear orders", "method": {"name": "r²SCAN", "program": "dft", "known_error": "On compounds of Ce, Yb and the actinides in our tests, it told rightly whether a magnet has a net moment or is an antiferromagnet in 29 of 41, and gave moments to 30 of 43 that have no magnetic order."}, "notes": ["The moments are spins alone, and a site's is that within a sphere whose radius is about 0.4 of its atom's shortest bond.", "A label such as N1 counts that element's sites, in the structure's order.", "The values with spin–orbit coupling rest on a further run, with no atom moved and the spins started along c. All the others leave it out. A small change in an actinide's spin doesn't show that the coupling matters little.", "The polarisation is averaged over about 0.1 eV.", "A partly filled 5f shell has several states in r²SCAN, and a calculation can end in one that is up to 0.1 eV per atom above the lowest, with another gap and another ranking of the magnetic orders. In our tests, r²SCAN's volumes for metals with moments on plutonium ran from 6% too small to 10% too large.", "The moments on plutonium are the spins alone, without the orbital moment, which opposes the spin and is usually as large or larger. The real moments on plutonium, and their order, may be quite different, and in many such metals they vanish.", "r²SCAN can give a metal moments that are too large, or that the real one lacks, and can choose the wrong order."], "caution": "Some of these results are doubtful; see the notes after them.", "values": {"magnetic_order": "ferrimagnetic", "kind_of_order_is_decided_in_this_method": true, "net_moment_μB_per_formula_unit": 6.0, "magnetisation_T": 0.58, "site_moments_μB": {"Ni": -0.99, "Pu": 3.49, "N1": -0.27, "N2": -0.31, "N3": -0.27}, "spin_polarisation_at_fermi_level_percent": 100, "whole_band_gap_of_the_insulating_spin_eV": 1.39, "with_spin_orbit": {"sizes_of_spin_moments_μB": {"Ni": 0.95, "Pu": 3.28, "N": 0.26}, "net_spin_moment_μB_per_formula_unit": 5.71}, "without_it_on_the_same_k_points": {"sizes_of_spin_moments_μB": {"Ni": 0.99, "Pu": 3.49, "N": 0.28}, "net_spin_moment_μB_per_formula_unit": 6.0}, "list_of_orders": [{"order": "the ground state's order (spins opposed in all of the Ni–Pu pairs at 2.90 Å, none of the Pu–Pu pairs at 3.43 Å, none at 3.52 Å, all of the Ni–Pu pairs at 4.19 Å, none of the Pu–Pu pairs at 4.48 Å, none at 4.92 Å and none of the Ni–Ni pairs at 6.29 Å)", "energy_meV_per_magnetic_atom": 0}, {"order": "spins opposed in all of the Ni–Pu pairs at 2.90 Å, all of the Pu–Pu pairs at 3.43 Å, none at 3.52 Å, all of the Ni–Pu pairs at 4.19 Å, none of the Pu–Pu pairs at 4.48 Å, all at 4.92 Å and none of the Ni–Ni pairs at 6.29 Å", "energy_meV_per_magnetic_atom": 43}, {"order": "spins opposed in half of the Ni–Pu pairs at 2.90 Å, none of the Pu–Pu pairs at 3.43 Å, none at 3.52 Å, half of the Ni–Pu pairs at 4.19 Å, all of the Pu–Pu pairs at 4.48 Å, none at 4.92 Å and all of the Ni–Ni pairs at 6.29 Å (0.3 μB on Ni)", "energy_meV_per_magnetic_atom": 46}]}, "structure": {"cell": {"a": 3.522, "b": 11.845, "c": 11.59}, "sites": [["Ba", "4c", 0, 0.0946, 0.25], ["Ni", "4c", 0, 0.821, 0.25], ["Pu", "8f", 0, 0.3664, 0.0567], ["N", "4a", 0, 0, 0], ["N", "4c", 0, 0.407, 0.25], ["N", "8f", 0, 0.254, 0.6022]], "relaxed_in": "r²SCAN", "starting_structure": "a calculated one from the Alexandria database"}, "ground_state": {"method": "r²SCAN", "program": "dft", "energy_above_hull_meV_per_atom": 0}, "notes_on_the_results": {"notes": ["By their coarse meshes of k-points, the list's energies can be several meV off.", "Spins are opposed in all of the Ni–Pu pairs at 2.90 Å and in none of the Pu–Pu pairs at 3.43 Å. The pairs that N bridges at over 140° are Ni–N–Pu at 4.19 Å (172°), all opposed; and Pu–N–Pu at 4.48 Å (156°) and 4.92 Å (180°), all parallel.", "This is the lowest state found from 21 collinear starts. The list's distances and energies, per Ni or Pu atom, are from rougher runs with fewer k-points, on the structure relaxed from parallel spins. Some spins of a parallel start turned over by themselves, so there is no relaxed parallel state to compare with. The list leaves out further states, from +47 up.", "It is a half-metal, with its gap in the minority spin. DFT can miss strong correlation in the 5f bands of plutonium, so the real states at the Fermi level may be quite different.", "Without a U, r²SCAN may turn an insulating nitride with moments into a metal: in our tests HSE06 opened a gap of over 0.3 eV in 12 of 40 such metals.", "Spin–orbit coupling takes the ground state's density of states at the Fermi level from 0.37 to 0.28 per eV per atom."]}}